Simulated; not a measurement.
{"film": "amorphous In–Ga–Zn oxide (In:Ga:Zn = 1:1:2)", "defect": "one H in an oxygen vacancy", "method": "Plane-wave PAW DFT in VASP 6.6.1, with the potentials In_d, Ga_d_GW, Zn, O and H, at 450 eV, in a periodic amorphous cell of about 72 metal atoms, made self-consistent at the one k-point (¼, ¼, ¼). Each run begins with a rough one in PBEsol, which in a charged cell gives a BRMIX warning, as it starts from neutral atoms. Every run is a single point at a structure that r²SCAN relaxed in our DFT code, in a cell that a learned potential had quenched. A defect's structure is a minimum from a search about one site. It needn't be the lowest there, nor its charge the stable one. The cell has one defect for about 100 O, and a uniform background cancels any charge. Its O are matched to the perfect film's by the least movement, which also names any vacant site, and a distance from the defect is from the nearest of that site and its H. r²SCAN and LAK are meta-GGAs, and HSE06 is a screened hybrid. A shift is a core electron's binding energy, as XPS sees it, less its element's mean in the perfect cell. An initial-state shift has no hole, and is that of the depth of r²SCAN's 1s level, for the metals too. A shift with the hole comes from the cost in total energy of taking an electron from one atom's O 1s, In 3d, Ga 2p or Zn 2p shell and out of the cell, while the valence electrons relax, without spin, and the atoms and the other core electrons are held. That cost less the 1s level's depth is set against its mean over eight O, or two atoms of that metal, drawn at random from the perfect cell, and the difference is added to the initial-state shift. A defect's cell is aligned with the perfect one on the levels of the half of the atoms that lie furthest from the defect. The atoms described are any hydroxyl's O, the nearest metal to any H on metal and, where electrons are trapped, the nearby metal or pair of metals whose spheres gain most s electrons in r²SCAN. Beside an H, those must also match the metals that hold the electrons in our DFT code. If that leaves no O or no metal, the most changed one is added, which is that within 4 Å whose 1s level the defect moves most, up or down. In, Ga and Zn count as bonded to O within 2.65, 2.35 and 2.5 Å, and to H within 2.45, 2.2 and 2.25, and H to O within 1.3.", "film's_making": "The film is modelled by 8 cubic, periodic and stoichiometric cells of 162 atoms, with no surface and no hydrogen of their own. A learned potential cooled each from a melt, at 30 K/ps from 1,900 to 700 K, at no pressure. Most compositions were cooled more slowly, but those like this one then tend to crystallise. r²SCAN relaxed the cells to zero pressure, though a cube keeps a shear stress of about 1 GPa, and aged them: it put a vacancy (neutral, and +2) or a proton at each O, or a hydride beside each metal atom, relaxed, undid that and relaxed again, and kept any form that was over 0.04 eV lower with no O–O or metal–metal bond. A wider search can still find lower ones. A sputtered or ALD film isn't made so, and its structure may differ.", "known_errors": "An initial-state shift can have the wrong sign beside a defect: in our first 450 or so defects, r²SCAN's hole added 0.4 to 1.0 eV at a hydroxyl, and took 0.3 to 1.0 eV from a metal with trapped electrons, 0.2 ± 0.1 from a hydride's metal and 0.1 ± 0.2 from an O beside a vacancy. Beside a charged defect that was alone, with no free carriers, the shifts would be roughly 0.2 eV higher for each positive charge and lower for each negative one, which can be 100% of them, and that isn't added. The few drawn atoms leave the zero of the shifts with a hole unsure by about 0.04 eV, or 8% of a shift of 0.5 eV. In five defects' cells, a cutoff of 600 eV or four k-points moved r²SCAN's shifts by at most 0.01 eV, or 2% of their mean size. Between gases, such shifts were within about 5% of those of PySCF with all electrons, though each metal had only two or three gases. No larger cell was tried, and no second code has repeated a film.", "lab_check": "Against hydroxyls' measured O 1s shifts in eight crystalline hydroxides and oxyhydroxides, r²SCAN's were 14% (0.16 eV) off on average, mostly too small, which passes our bar of 25%. LAK's and HSE06's were 12% off. In amorphous InGaZnO₄, ZnGa₂O₄ and ZnAl₂O₄, seven separations of O 1s from a metal's line, less the same in that metal's own oxide, were 92% (0.23 eV) off in r²SCAN, which misses that bar, though the sources themselves scatter by 0.1 to 0.3 eV. The shifts of metal–metal bonds in GaSe and InSe had the right sign and were 33% too small, but are too few for a test. No shift at a vacancy or a hydride was checked.", "series": "XPS shifts: single H atoms in oxygen vacancies in amorphous In–Ga–Zn oxide (In:Ga:Zn = 1:1:2)", "cell": {"name": "cell 4, site 136", "atoms_with_no_defect": "In18 Ga18 Zn36 O90", "side_Å": 12.73, "film's_density_g/cm³": 5.67}, "charge": "+1", "hydrogen_is": "H on metal", "metals_about_the_vacant_site_in_the_perfect_film": "InGaZn2", "atoms_within_4_Å_of_the_defect_or_described_below,_by_their_numbers_in_this_cell,_xyz_in_Å": "the vacant site: -0.04 0.06 0.59; H 161: 0.00 0.00 0.00; In 9: -0.60 1.64 -0.44; Zn 46: 1.29 -0.73 -1.06; Zn 59: -1.21 -1.79 1.56; O 118: 0.36 -1.44 2.52; Ga 35: 0.78 0.20 3.14; O 144: 2.28 -1.86 0.29; O 113: 2.71 0.53 -1.08; O 137: -2.86 -1.00 0.84; O 75: -2.54 1.33 -1.05; O 80: 0.61 -1.97 -2.29; O 105: 0.52 2.34 -1.98; O 160: -0.57 3.19 0.91; O 101: 2.45 0.67 2.52; O 106: -0.46 1.48 3.48; O 100: -1.16 -3.21 0.12; Zn 48: 1.49 -2.83 1.72; Ga 28: -3.52 0.63 0.39; Ga 24: 2.31 2.31 -1.40; In 2: 3.61 -0.26 0.85; Zn 45: 0.18 -3.66 -1.35; O 151: 2.42 3.14 0.23", "about_this_form": ["The film doesn't go back once this defect is undone, so its changes include a lasting rearrangement."], "atoms": [{"line": "O 1s of atom 118", "is": "the most changed O within 4 Å", "neighbours_(and_how_many_O_each_metal_has)": "Ga at 1.80 Å (4 O), Zn at 1.87 Å (4 O), Zn at 1.96 Å (3 O)", "from_the_defect_Å": 2.47, "in_the_perfect_film": "Ga at 1.91 Å (4 O), Zn at 2.04 Å (3 O), Zn at 2.05 Å (5 O), In at 2.15 Å (4 O)", "moved_from_there_Å": 0.28, "initial-state_shift_in_r²SCAN_eV": 0.22, "of_which_the_change_from_the_perfect_film_eV": -0.58, "shift_with_the_hole_eV": {"r²SCAN": 0.27, "LAK": 0.28, "HSE06": 0.28}}, {"line": "In 3d of atom 9", "is": "the nearest metal to an H on metal", "neighbours": "O at 2.03, 2.05 and 2.05 Å; H at 1.81 Å; nearest metal Zn at 3.10 Å", "from_the_defect_Å": 1.81, "in_the_perfect_film": "O at 2.03, 2.03, 2.04 and 2.09 Å; nearest metal Zn at 3.16 Å", "moved_from_there_Å": 0.15, "initial-state_shift_in_r²SCAN_eV": 0.71, "of_which_the_change_from_the_perfect_film_eV": 0.24, "shift_with_the_hole_eV": {"r²SCAN": 0.56, "LAK": 0.51, "HSE06": 0.65}}], "other_atoms_within_4_Å": {"columns": "the atom (and its neighbours), its distance from the defect in Å, its initial-state shift in r²SCAN, and the change in that from the perfect film, in eV", "rows": ["Zn 46 (3 O and 1 H, was 4 O) 1.82 0.85 0.69", "Zn 59 (4 O, was 5 O) 2.39 0.11 -0.10", "Ga 35 (4 O) 2.68 0.16 -0.22", "O 144 (In2Zn2) 2.96 0.51 0.01", "O 113 (InGaZn) 2.96 -0.13 0.12", "O 137 (In2GaZn) 3.02 0.34 0.06", "O 75 (InGa2) 3.05 0.67 -0.10", "O 80 (GaZn2) 3.08 0.42 0.49", "O 105 (InGaZn) 3.11 0.17 -0.19", "O 160 (In2Zn2) 3.19 0.45 0.00", "O 101 (InGaZn2) 3.20 0.10 -0.03", "O 106 (In2Ga) 3.25 0.03 -0.07", "O 100 (InZn3) 3.42 0.16 0.01", "Zn 48 (3 O) 3.46 0.55 -0.31", "Ga 28 (4 O) 3.53 0.54 -0.04", "Ga 24 (4 O) 3.55 -0.36 -0.06", "In 2 (6 O) 3.68 -0.15 0.09", "Zn 45 (4 O) 3.91 -0.22 0.11", "O 151 (GaZn2) 3.96 -0.50 -0.08"]}, "initial-state_shifts_in_r²SCAN_of_the_cell's_89_O": {"mean_change_from_the_perfect_film_of_the_12_within_4_Å_eV": -0.03, "greatest_eV": {"here": 0.78, "at_the_same_sites_in_the_perfect_film": 0.8}, "number_over_+0.8_eV": {"here": 0, "at_the_same_sites_in_the_perfect_film": 0}}, "rough_addition_to_the_shifts_beside_the_defect_if_it_were_alone,_with_no_background_or_free_carriers,_as_a_point_charge_in_the_film's_calculated_static_permittivity_eV": 0.23, "mean_seconds_for_one_hole_on_16_vCPUs,_with_the_last_two_starting_from_r²SCAN's_orbitals": {"the start in PBEsol": 198, "r²SCAN": 318, "LAK": 306, "HSE06": 1872}, "run_times": ["r²SCAN ground state, with core levels and field gradients, in VASP, 2 runs (162 atoms): 433 to 636 s each on 16 vCPUs (AMD EPYC, Intel Xeon).", "single points with a core hole in r²SCAN, then LAK, then HSE06, in VASP, 2 runs (162 atoms): 2,331 to 3,057 s each on 16 vCPUs (AMD EPYC, Intel Xeon).", "LAK ground state, with core levels and field gradients, in VASP (162 atoms): 588 s on 16 vCPUs (AMD EPYC).", "HSE06 ground state, with core levels and field gradients, in VASP (162 atoms): 3,742 s on 16 vCPUs (Intel Xeon)."]}